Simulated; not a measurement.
{"formula": "Sr5Si3", "space_group": "I4/mcm", "property": "surface energy and work function", "of": {"face": "(0 0 1)", "terminations": ["Si, with 2 Sr at 1.74 Å beneath it as cut", "2 Sr, with SrSi2 at 2.21 Å beneath it as cut"]}, "method": {"name": "r²SCAN on a slab", "program": "dft", "known_error": "In our r²SCAN tests, work functions were 0.2 eV too low on average and up to 0.7 (37 faces of 16 crystals), and five elements' mean surface energies within 21% of measurement; compounds' are untested."}, "notes": ["The surface stress is rough: in our test on one face of a metal, it went from 0.8 to 1.9 N/m with the mesh and the thickness.", "The cut breaks 15.3 Sr–Si (3.44 to 3.95 Å) and 6.1 Sr–Sr (3.82 Å) bonds per nm², for the two new faces together.", "The slab's two sides differ, so its energy and stress are their means, and any pair of numbers is in the order of the terminations.", "The slab is bare and stoichiometric. A learned potential (PET-OMat) chose its cut and starting positions, from which r²SCAN relaxed it, with its middle held. A reconstruction may have been missed, and no other thickness was tried."], "values": {"mean_surface_energy_J_per_m2": 0.84, "work_function_eV": [4.11, 2.87], "mean_tensile_surface_stress_averaged_over_directions_N_per_m": -0.7, "outer_atoms_move_out_from_slab_middle_A": [{"Si": -0.84}, {"Sr": -0.01}]}, "structure": {"cell": {"a": 8.096, "c": 15.789}, "sites": [["Sr", "4c", 0, 0, 0], ["Sr", "16l", 0.181, 0.681, 0.1398], ["Si", "4a", 0, 0, 0.25], ["Si", "8h", 0.3926, 0.8926, 0]], "relaxed_in": "r²SCAN", "starting_structure": "a measured one from the Crystallography Open Database", "slab": {"atoms": 32, "thickness_A": 15.8, "surface_cell": {"a": 8.1, "b": 8.1, "gamma": 90.0}}}, "ground_state": {"method": "r²SCAN", "program": "dft", "energy_above_hull_meV_per_atom": 2, "magnetic_order": "none"}, "notes_on_the_results": {"notes": ["Another cut of this face gives 0.76 J/m²."]}, "run_times": {"this_property": ["The learned potential PET-OMat, first guess at the structure, which DFT may not use (16 atoms): 7 s on 4 vCPUs (Intel Xeon).", "The learned potential PET-OMat, screening and relaxations of candidate slabs, 3 runs (at most 112 atoms): from 57 s (1 face) to 8.7 min (14 faces) on 16 vCPUs, summing to 11 min.", "r²SCAN relaxation in a fixed cell, 6 runs (cell with vacuum): from 26 s (32 atoms, 25 k-points, 4 steps) to 2.9 min (48 atoms, 16 k-points, 6 steps) on 16 vCPUs (AMD EPYC), summing to 11 min.", "r²SCAN single point, 10 runs: from 22 s (32 atoms, 49 k-points, cell with vacuum) to 1.9 min (48 atoms, 30 k-points, cell with vacuum) on 16 vCPUs (AMD EPYC), summing to 11 min.", "Together these used 8.9 vCPU-hours.", "These runs were for 6 cuts of its faces together."]}}